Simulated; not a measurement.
{"formula": "KNO3", "space_group": "Pnma", "property": "the electronic and static permittivities, Born charges and optical vibrations at Γ", "method": {"name": "the dielectric response, starting from the crystal as relaxed in PBE", "program": "our DFT code", "run_in": "PBE", "as_run": ["Our DFT code calculated the response to a field and the vibrations at Γ by perturbation theory in PBE, for the relaxed crystal."], "by_quantity": ["birefringence: PBE, of the electrons alone, at long wavelengths; in size", "refractive index: PBE, of the electrons alone, at long wavelengths"], "in_general": "Perturbation theory gives the electronic permittivity and, except in most magnets, the Born charges. Where it can't take the ground state's functional, another stands in. Harmonic vibrations give the ions' part. Against measurements, r²SCAN's electronic permittivity was typically 5% off (HSE06's 2%), at worst 31% high or 66% low, and the top frequency 3%. Across 120 crystals, r²SCAN's static permittivity was typically 4% off below 20, and 21% above. Our DFT code gives the electrons' response and force constants. A repeat uses VASP. Our own scripts take slopes where runs give only forces or Berry phases, impose symmetry and sum rules, find the modes, and apply Gonze and Lee's formulas."}, "notes": ["Our DFT code calculated the response to a field and the vibrations at Γ by perturbation theory in PBE, for the relaxed crystal."], "values": {"electronic_permittivity": 2.05, "static_permittivity": 5.0, "refractive_index": 1.431, "birefringence": 0.166, "lowest_optical_vibration_at_Γ_in_cm⁻¹": 53, "highest_vibration_at_Γ_without_the_longitudinal_shift_in_cm⁻¹": 1405, "highest_vibration_at_Γ_with_the_longitudinal_shift_in_cm⁻¹": 1410}, "structure": {"cell": {"a": 6.659, "b": 5.497, "c": 9.292}, "sites": [["K", "4c", 0.246, 0.25, 0.0834], ["N", "4c", 0.0844, 0.25, 0.7456], ["O", "4c", 0.0879, 0.25, 0.6095], ["O", "8d", 0.0848, 0.0506, 0.8137]], "relaxed_in": "PBE", "starting_structure": "a measured one from the Crystallography Open Database"}, "notes_on_the_results": {"notes": ["Electronic permittivity ε∞, with the ions held: 1.74 along a, 2.20 along b and 2.20 along c, with a mean of 2.05. Well below the gap and above the vibrations, the mean gives a refractive index of 1.431, and the birefringence is 0.166.", "Born charges in e, as means over directions: K +1.19, N +1.65 (principal values +0.15, +2.38 and +2.40), O1 −0.94 (principal values −1.74, −0.68 and −0.42), O2 −0.95 (principal values −1.74, −0.69 and −0.42).", "Static permittivity, with the ions free and the cell held: 4.70 along a, 5.17 along b and 5.01 along c, with a mean of 4.96. Of the 2.91 that the ions add to the mean, 0.97 comes from the vibration at 99 cm⁻¹ (kinetic energy 62% K and 29% O), 0.85 from that at 124 cm⁻¹ (59% K and 34% O) and 0.40 from that at 130 cm⁻¹ (54% O, 31% K and 15% N). The polar vibrations' mean frequency, weighted by what each adds and taken over inverse squares, is 116 cm⁻¹. That leaves out those under 74 cm⁻¹, which together add only 0.09.", "Optical vibrations at Γ, without the longitudinal shift, run from 53 to 1405 cm⁻¹, and number 57. The lowest one's kinetic energy is 57% O, 29% K and 14% N, and the highest one's 70% N and 30% O. With the field that a long polar wave brings, the highest frequency in any direction is 1410 cm⁻¹."]}, "run_times": {"this_calculation": ["Our DFT code, PBE DFPT Γ-point phonons, permittivity and Born charges with their ground state (20 atoms, 36 k-points): 2.6 min on 16 vCPUs (Intel Xeon)."]}}